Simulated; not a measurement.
{"formula": "Li9Fe3O2F14", "space_group": "P-1", "property": "relaxed structure and formation energy", "method": {"name": "r²SCAN+U (U = 2.5 eV on Fe)", "program": "dft", "known_error": "On oxides and halides with a U in our tests, it missed measured formation enthalpies by 0.03 eV per atom and volumes by 1% on average. Its competing phases and elements may have used any of our builds. Put on one zero, their energies agreed within 0.13 meV per atom in nine of ten, but about one magnetic run in fifty ended in another state."}, "notes": ["A learned potential took the relaxation's first steps, and DFT finished it. No distortion of lower symmetry was looked for, except any that an order of spins or orbitals brings, so the crystal may be unstable against one.", "The hull is built from a list of measured and predicted phases of these elements, in the same method. Most of those were relaxed by a learned potential and then loosely by DFT, which in a few left the potential's cell as it was.", "The energies of the metals with a U, and of O₂, F₂ and Cl₂, each have a shift that is fitted to measured formation enthalpies.", "In our tests on fluorides of Cr and Co, the method favoured the metal's higher valence by about 0.2 eV per metal atom, which bears on the energy above the hull.", "A label such as Li1 counts that element's sites, in the structure's order.", "The formation energy is relative to bcc Li, Fe's fitted energy, O₂'s fitted energy and F₂'s fitted energy.", "Its gap is called direct or indirect in the zone of the magnetic cell, which is twice as large as the crystal's primitive cell and folds its bands.", "In our tests on five chlorides and bromides, the gap in r²SCAN with a U was up to 1.5 eV too narrow. We have tested no fluoride, whose gap may be several eV too narrow.", "r²SCAN+U can choose the wrong magnetic order, or give one to a crystal that really has none."], "values": {"formation_energy_eV_per_atom": -2.829, "energy_above_hull_meV_per_atom": 52, "band_gap_eV": 1.96, "gap_is_direct": false, "least_direct_gap_eV": 1.98, "density_g_per_cm3": 3.09, "volume_Å3_per_atom": 10.12, "magnetic_order": "antiferromagnetic", "kind_of_order_is_decided_in_this_method": true, "net_moment_μB_per_formula_unit": 0.0, "dimensions_of_bonding": 3, "is_polar": false, "nearest_neighbours_Å": {"Li–F": 1.87, "Fe–O": 1.88, "Fe–F": 1.93}, "neighbours": {"Li1, Li2 and Li4": "6 F at 1.88 to 2.11 Å [LiF₆ octahedron, uneven bonds, angles 82 to 99°]", "Li3": "4 F (2 at 2.01 and 2 at 2.04 Å) and 2 O at 2.07 Å [LiF₄O₂ octahedron, angles 82 to 98°]", "Li5": "3 F (1 at 1.87, 1 at 1.96 and 1 at 1.98 Å) and 1 O at 1.97 Å [LiF₃O tetrahedron, angles 105 to 115°]", "Li6": "4 F (2 at 1.87, 1 at 1.88 and 1 at 1.90 Å) [LiF₄ tetrahedron, angles 105 to 114°]", "Fe1 and Fe3": "2 O at 1.88 Å and 4 F at 2.01 to 2.09 Å [FeO₂F₄ octahedron, angles 83 to 97°]", "Fe2": "6 F (2 at 1.93 and 4 at 1.94 Å) [FeF₆ octahedron]", "O": "2 Fe at 1.88 Å and 2 Li at 1.97 and 2.07 Å", "F1 and F4": "1 Fe at 1.93 to 1.94 Å and 3 Li at 1.96 to 2.08 Å", "F2 and F3": "3 Li at 1.87 to 2.04 Å and 1 Fe at 1.94 to 2.01 Å", "F5": "4 Li at 1.87 to 1.97 Å", "F6": "3 Li (1 at 1.88, 1 at 2.01 and 1 at 2.10 Å) and 1 Fe at 2.01 Å", "F7": "2 Li at 1.90 and 2.11 Å and 2 Fe at 2.08 and 2.09 Å"}, "shortest_distances_of_other_pairs_Å": {"Li–Li": 2.8, "Li–Fe": 2.9, "Fe–Fe": 2.95}, "lowest_mixture_of_other_formulas": [{"formula": "Li3FeF6", "space_group": "Pna2_1", "share_of_atoms": 0.595, "formation_energy_eV_per_atom": -2.974, "structure_is_from": "the Materials Project"}, {"formula": "LiF", "space_group": "Fm-3m", "share_of_atoms": 0.286, "formation_energy_eV_per_atom": -3.182, "structure_is_from": "the Materials Project"}, {"formula": "Fe2O3", "space_group": "R-3c", "share_of_atoms": 0.119, "formation_energy_eV_per_atom": -1.703, "structure_is_from": "the Materials Project"}], "energy_above_that_mixture_meV_per_atom": 52}, "structure": {"cell": {"a": 5.795, "b": 5.873, "c": 10.087, "alpha": 91.02, "beta": 105.95, "gamma": 119.23}, "sites": [["Li", "1a", 0, 0, 0], ["Li", "1d", 0.5, 0, 0], ["Li", "1g", 0, 0.5, 0.5], ["Li", "2i", 0.0289, 0.7679, 0.7589], ["Li", "2i", 0.3607, 0.4063, 0.8062], ["Li", "2i", 0.3786, 0.9213, 0.3077], ["Fe", "1b", 0, 0, 0.5], ["Fe", "1c", 0, 0.5, 0], ["Fe", "1h", 0.5, 0.5, 0.5], ["O", "2i", 0.2455, 0.3495, 0.5999], ["F", "2i", 0.2261, 0.3776, 0.118], ["F", "2i", 0.2321, 0.8691, 0.6221], ["F", "2i", 0.2329, 0.8547, 0.1119], ["F", "2i", 0.2346, 0.6193, 0.881], ["F", "2i", 0.2433, 0.0962, 0.883], ["F", "2i", 0.2413, 0.6016, 0.3767], ["F", "2i", 0.2458, 0.1272, 0.3699]], "relaxed_in": "r²SCAN+U (U = 2.5 eV on Fe)", "before_relaxation": {"source": "a calculated one from the Materials Project", "space_group": "P-1", "cell": {"a": 5.931, "b": 5.992, "c": 10.309, "alpha": 90.79, "beta": 106.13, "gamma": 119.54}, "sites": [["Li", "1a", 0, 0, 0], ["Li", "1d", 0.5, 0, 0], ["Li", "1g", 0, 0.5, 0.5], ["Li", "2i", 0.0286, 0.7691, 0.7586], ["Li", "2i", 0.3634, 0.4114, 0.8071], ["Li", "2i", 0.3789, 0.9217, 0.3082], ["Fe", "1b", 0, 0, 0.5], ["Fe", "1c", 0, 0.5, 0], ["Fe", "1h", 0.5, 0.5, 0.5], ["O", "2i", 0.2471, 0.3502, 0.6009], ["F", "2i", 0.2229, 0.3778, 0.117], ["F", "2i", 0.2297, 0.8693, 0.6208], ["F", "2i", 0.2315, 0.8524, 0.1112], ["F", "2i", 0.2327, 0.6199, 0.8826], ["F", "2i", 0.2444, 0.099, 0.8835], ["F", "2i", 0.244, 0.6012, 0.3782], ["F", "2i", 0.245, 0.1289, 0.3728]]}}, "notes_on_the_results": {"notes": ["Through its 0 to 2 O and 3 to 6 F, each Li shares edges with 0 to 4 Li and 0 to 4 Fe, and corners with 6 to 8 Li (Li–F/O–Li 117 to 127°) and 0 to 5 Fe. Through their 2 O and 4 F, Fe1 and Fe3 each share edges with 4 Li and 2 Fe, and corners with 6 Li. Through its 6 F, Fe2 shares edges with 6 Li, and corners with 6 Li.", "No other structure of this formula was found to lie lower.", "Occupations of the d shells' natural orbitals, out of 1 for each spin, with U = 2.5 eV on Fe: Fe1, majority 1.00 × 3, 0.99, 0.98 and minority 0.28, 0.16, 0.15, 0.14, 0.05; Fe2, majority 1.00 × 3, 0.99 × 2 and minority 0.21 × 2, 0.08 × 3; Fe3, majority 1.00 × 3, 0.99, 0.98 and minority 0.28, 0.16, 0.15, 0.14, 0.05."]}, "run_times": {"relaxation_and_ground_state": ["The learned potential PET-OMat, first guess at the structure, which DFT may not use (28 atoms): 10 s on 4 vCPUs (Intel Xeon).", "r²SCAN+U single point, 31 runs (spin-polarised): from 8 s (28 atoms, 24 k-points, light settings) to 62 s (56 atoms, 84 k-points) on 16 vCPUs, summing to 9.1 min.", "r²SCAN+U single point (28 atoms, 24 k-points, light settings): 21 s on 4 vCPUs (Intel Xeon).", "r²SCAN+U relaxation, 3 runs (spin-polarised, 5 steps): from 8 s (28 atoms, 32 k-points) to 42 s (56 atoms, 16 k-points) on 16 vCPUs, summing to 84 s.", "r²SCAN+U single point with band energies, 2 runs (56 atoms, 84 k-points, spin-polarised): 75 s (bands at 14 k-points) and 1.9 min (bands at 81 k-points) on 16 vCPUs (Intel Xeon).", "Together these used 3.7 vCPU-hours."]}}